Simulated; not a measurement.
{"step": "SiH4* → SiH3* + H*", "covered_by": "Br*, 8 in the cell, or 6.5 a nm²", "face": "tetragonal MoSi₂(112)", "about": "Part of a network of reactions for the thermal atomic layer deposition of MoSi2 on itself. The slab was cut from the crystal at rev-vdW-DF2's lattice (a = 3.215, c = 7.867 Å), and is 8.3 Å thick, with its lowest 57% of atoms held and Si outermost. In rev-vdW-DF2 it had the lowest surface energy of 19 endings of 9 low-index faces that aren't polar, each in its smallest cell, at chemical potentials midway between those of the film's equilibria with its two neighbouring solids. In rev-vdW-DF2's tests of this slab with Cl, CO and an adatom, a finer k-mesh than the energies' moved an energy of adsorption by up to 0.02 eV (1.8%), a wider cell (where the site was the same) by 0.03 eV (2.3%), and more held layers by 0.09 eV (7.4%), where the percentages are of those energies' mean size. Its outer atoms shift off their symmetric places, in patterns that lie within 0.02 eV a cell of one another. The film is taken to be this form of the crystal, though it may grow in another, or be amorphous.", "method": "Plane-wave PAW DFT in our DFT code. rev-vdW-DF2 made the structures and vibrations, from starts that learned potentials proposed, and r²SCAN+rVV10, optB88-vdW and RPBE are single points on those structures. optB88-vdW is close kin to rev-vdW-DF2, so their agreement shows little. RPBE has no dispersion, so it binds large fragments too weakly, to the slab and to each other. A star marks what is adsorbed. Energies are electronic, with no zero-point energy unless they say so. PET-MAD ran with D3 dispersion. The slab is Mo24Si60, with its lowest 48 atoms held, in a cell of 1.24 nm² by 25 Å, with a dipole correction. Its k-mesh is 2×2 shifted for structures and 3×3 for energies, which are extrapolated from a Gaussian smearing of 0.2 eV. Each energy had a search for lower electronic states. rev-vdW-DF2's also tested for a magnet, and the other methods have spin only where it found one. In a bond or a structure the slab's atoms are marked (s) and the layer's (l), and z is from the slab's highest atom under the layer alone. Atoms count as bonded within 1.22 times the sum of their covalent radii plus 0.1 Å, and hollows of different stacking aren't told apart. Wavenumbers are with the slab held still, so by the reduced mass the stretch of a bond to one of its atoms is too low, by up to about half where that atom is much the lighter. The layer is held still too, so the stretch of a heavy atom's bond to one of its light atoms can be several times too low. The layer's copies are spectators, and whatever the equation names is added to them. Every structure has that same count, which stay whole on the slab but are arranged anew, and its energy is taken against the layer alone, as its own search arranged it, which needn't be the lowest way. What is added can squeeze the spectators into the rest of a small cell, which can cost more than on a wide face at this coverage. Only a metal atom that is added, bare or in a complex, may bond to spectators, and not if one of its ligands is their like. Any other bond to one counts as another species, and so as another step. Whether such a layer would form, or last at a process's temperature, isn't tested here. Each reactant and product is at its lowest found, in a cell of its own with the whole layer. But SiH4* was sought by landing the free molecule, so a lower form may lie behind a barrier. A path may pass through such a form, and the values still count from the given one.", "the_layer_alone_in_rev-vdW-DF2": {"copies_by_their_bonds": {"Br to 1 Si": 6, "Br to 1 Mo and 1 Si": 2}, "it_rebuilds_the_face": "It moves atoms of the slab by up to about 0.9 Å."}, "search": "The learned potential PET-MAD began 18 scans and 40 guesses with the bonds half made, tried tops in 64 further arrangements of the spectators, and refined the lowest. DFT tried 2 of its lowest paths, and a lower one may exist. Moves between sites, of the spectators too, are taken to be faster than the step.", "known_errors": ["Against 15 barriers of small molecules on Ru, Rh, Ir and NiAl, derived from measurements (three are those of functionals that match molecular beams, one of them RPBE), the mean absolute error was 0.41 eV (46% of the mean size) in rev-vdW-DF2, 0.50 (55%) in r²SCAN+rVV10, 0.35 (39%) in optB88-vdW and 0.16 (18%) in RPBE. On average rev-vdW-DF2 put the 7 from the gas 0.56 eV (77%) too low, the 5 splittings on the surface 0.29 eV (31%) too low and the 3 recombinations 0.28 eV (22%) too high. In rev-vdW-DF2, 29 differences between them of over 0.2 eV (0.87 on average) were 58% off, and 86% had the right sign. So rev-vdW-DF2 missed our pass mark (0.2 eV and 25%, with differences under 50% off and 85% right in sign). RPBE met it. Trends between faces are barely tested. No measured case had a halogen, a precursor or a large ligand, or was on Mo or a silicide.", "That check is of clean faces. Among spectators only two values were checked, water's binding among O on Ru and CO's barrier to burning among O on Rh (with 0.44 of a layer, against the measured 0.5), and the mean absolute error was 0.18 eV (20% of the mean size) in rev-vdW-DF2, 0.33 (37%) in r²SCAN+rVV10, 0.18 (21%) in optB88-vdW and 0.27 (30%) in RPBE. These are too few for a pass.", "A lower arrangement may exist. A fragment that is no step's reactant has seldom had such a start.", "Of 161 random states and tops on covered faces, a search twice as long from another seed found one lower by over 0.1 eV for 29 (18%), by 1.12 eV at most, and only a higher one for 25. It found one for 1 of the 2 that had none.", "In 14 random cases with no spin in the narrower cells, VASP's r²SCAN+rVV10 gave the saddles' heights over their two ends within 0.008 eV of this program's on average (1.0% of their mean size), and 0.04 eV at worst."], "outcome": "The top is a saddle that was converged on DFT's forces, with a negative curvature along its mode. DFT relaxations from its two sides gave the structures before and after it. Those could stop at 0.05 eV/Å, so either may be a shelf and no true minimum.", "top_above_the_reactants_eV": {"covered": {"rev-vdW-DF2": 0.57, "r²SCAN+rVV10": 0.51, "optB88-vdW": 0.69, "RPBE": 1.08, "range": "0.57 eV, 80% of their mean size (0.18 eV without RPBE)"}, "clean": {"rev-vdW-DF2": 0.46, "r²SCAN+rVV10": 0.39, "optB88-vdW": 0.55, "RPBE": 0.6}}, "top_above_the_free_molecule_eV": {"covered": {"rev-vdW-DF2": 0.34, "r²SCAN+rVV10": 0.26, "optB88-vdW": 0.38, "RPBE": 1.37, "range": "1.11 eV, 189% of their mean size (0.12 eV without RPBE)", "signs": "agree"}, "clean": {"rev-vdW-DF2": 0.23, "r²SCAN+rVV10": 0.16, "optB88-vdW": 0.28, "RPBE": 0.7}}, "top_above_the_products_eV": {"covered": {"rev-vdW-DF2": 0.58, "r²SCAN+rVV10": 0.6, "optB88-vdW": 0.61, "RPBE": 0.61, "range": "0.03 eV, 5% of their mean size (0.03 eV without RPBE)"}, "clean": {"rev-vdW-DF2": 1.54, "r²SCAN+rVV10": 1.64, "optB88-vdW": 1.62, "RPBE": 1.69}}, "reaction_energy_eV": {"covered": {"rev-vdW-DF2": -0.01, "r²SCAN+rVV10": -0.09, "optB88-vdW": 0.08, "RPBE": 0.47, "range": "0.56 eV, 345% of their mean size (0.17 eV without RPBE)", "signs": "differ"}, "clean": {"rev-vdW-DF2": -1.08, "r²SCAN+rVV10": -1.25, "optB88-vdW": -1.06, "RPBE": -1.09}}, "rise_of_the_top_from_the_clean_face_eV": {"rev-vdW-DF2": 0.11, "r²SCAN+rVV10": 0.1, "optB88-vdW": 0.11, "RPBE": 0.67, "range": "0.57 eV, 230% of their mean size (0.01 eV without RPBE)", "signs": "agree"}, "rates": {"about": "By transition-state theory, at kT/h over the highest in free energy of the top and the two sides, with no tunnelling, diffusion or count of equivalent paths. Where two fragments meet, a constant is per site, and is to be multiplied by both coverages. The adsorbate's atoms vibrate harmonically on a rigid slab, with imaginary modes and those under 50 cm⁻¹ raised to that, which understates the entropy of what is loosely bound. They leave out the layer's own vibrations and the entropy of its arrangements.", "°C": [200, 300, 400], "forward": {"rev-vdW-DF2_zero_point_change_to_the_top_eV": -0.03, "rev-vdW-DF2_prefactor_over_the_top_at_300_°C_per_s": "2.0e+11", "log10_rate_constant_per_s": {"rev-vdW-DF2": [5.6, 6.6, 7.3], "r²SCAN+rVV10": [6.2, 7.0, 7.7], "optB88-vdW": [4.3, 5.5, 6.3], "RPBE": [0.2, 2.1, 3.4], "range": [6.0, 4.9, 4.3], "range_without_RPBE": [1.9, 1.5, 1.4]}}, "backward": {"rev-vdW-DF2_zero_point_change_to_the_top_eV": 0.01, "rev-vdW-DF2_prefactor_over_the_top_at_300_°C_per_s": "1.9e+12", "log10_rate_constant_per_s": {"rev-vdW-DF2": [6.0, 7.1, 7.8], "r²SCAN+rVV10": [5.7, 6.9, 7.7], "optB88-vdW": [5.6, 6.8, 7.6], "RPBE": [5.7, 6.8, 7.6], "range": [0.4, 0.3, 0.2], "range_without_RPBE": [0.4, 0.3, 0.2]}}, "from_the_gas": {"about": "Of an ideal gas that is trapped at every collision, and then either leaves or takes this step, on 15 sites a nm². It assumes a free way to where the path begins, which may be a ready hole in the layer, so the real chance may be orders of magnitude lower.", "collisions_per_site_and_s_at_10_Pa": [14000.0, 13000.0, 12000.0], "log10_chance_per_collision_if_the_way_in_is_free": {"rev-vdW-DF2": [-7.1, -6.3, -5.7], "r²SCAN+rVV10": [-6.2, -5.6, -5.1], "optB88-vdW": [-7.5, -6.6, -6.0], "RPBE": [-18.0, -15.4, -13.4], "range": [11.8, 9.8, 8.3], "range_without_RPBE": [1.3, 1.0, 0.9]}}}, "in_rev-vdW-DF2": {"apart": {"SiH4*": "it lies clear of the slab", "H*": "H to 1 Mo", "SiH3*": "Si to 1 Si"}, "along_the_path": {"before": {"eV_against_the_top_on_the_structures_mesh": -0.06, "parting_Si1–H4_Å": 1.57, "bonded": "H to 1 Mo"}, "top": {"eV_against_the_top_on_the_structures_mesh": 0.0, "parting_Si1–H4_Å": 1.69, "bonded": "Si to 1 Mo; H to 1 Mo"}, "after": {"eV_against_the_top_on_the_structures_mesh": -0.25, "parting_Si1–H4_Å": 2.55, "bonded": "Si to 1 Mo and 1 Si; H to 1 Mo and 1 Si; H to 1 Si"}}, "at_the_top": {"bonds_to_the_slab_Å": {"Si1–Mo(s)": [2.88], "H4–Mo(s)": [1.82]}, "own_bonds_Å": {"Si1–H2": 1.49, "Si1–H3": 1.5, "Si1–H4": 1.69, "Si1–H5": 1.5}, "bader_charge_e": -0.04, "bader_charges_e": {"Si1": 2.39, "H2": -0.61, "H3": -0.63, "H4": -0.54, "H5": -0.65}, "work_function_eV": {"the_layer_alone": 5.46, "with_it": 5.12}, "wavenumbers_cm-1": "125i 116 159 297 333 497 521 841 876 891 1010 1595 2095 2112 2181", "to_the_nearest_spectators_Å": ["H5–Br(l) 2.96", "Si1–Br(l) 3.31", "H3–Br(l) 3.48"], "structure_Å": "Si1 0.00 0.00 1.52; H2 -0.45 0.88 2.63; H3 1.43 -0.40 1.70; H4 -0.87 0.94 0.42; H5 -0.80 -1.26 1.60; Mo(s) -0.09 0.87 -1.22; Br(l) -1.69 -4.01 2.24; Br(l) 1.93 2.61 2.18; Br(l) 4.83 -0.93 2.21"}}, "notes": ["In RPBE the reactant lies above the free molecule at this structure, so barriers and rates from that state mean little there."], "notes_on_the_results": {"doubts": ["SiH4*, with the layer, moves an atom of the slab by about 0.91 Å, so it doesn't simply lie on the face as that was cut.", "H*, with the layer, moves an atom of the slab by about 0.88 Å, so it doesn't simply lie on the face as that was cut.", "SiH3*, with the layer, moves an atom of the slab by about 1.1 Å, so it doesn't simply lie on the face as that was cut.", "The top, with the layer, moves an atom of the slab by about 1.06 Å, so it doesn't simply lie on the face as that was cut."]}, "run_times": ["a search for a fragment's layers with the learned potential PET-MAD (102 atoms): 2,178 s on 16 vCPUs (AMD EPYC).", "anneals by molecular dynamics, and relaxations with a learned potential, and not DFT (92 atoms): 84 s on one shared H100.", "relaxations with a learned potential, and not DFT (92 atoms): 2 s on one shared H100.", "rev-vdW-DF2 relaxation of a slab in our DFT code, 5 runs (92 atoms): 58 to 88 s each on 16 vCPUs (AMD EPYC).", "rev-vdW-DF2 single point on a slab in our DFT code, with a search for lower electronic states, 3 runs (92 to 97 atoms): 25 to 505 s each on 16 vCPUs (AMD EPYC, Intel Xeon).", "a search for a fragment's poses with the learned potential PET-MAD (89 atoms): 135 s on 16 vCPUs (AMD EPYC).", "a search for a step's saddles with the learned potential PET-MAD, 2 runs (89 to 97 atoms): 824 to 1,513 s each on 16 vCPUs (AMD EPYC, Intel Xeon).", "a search for a fragment's poses among spectators with the learned potential PET-MAD (97 atoms): 722 s on 16 vCPUs (Intel Xeon).", "rev-vdW-DF2 search for a saddle and its ends in our DFT code, with the learned potential PET-MAD choosing the steps (97 atoms): 769 s on 16 vCPUs (Intel Xeon).", "r²SCAN+rVV10 single point on a slab in our DFT code, with a search for lower electronic states, 2 runs (92 to 97 atoms): 128 to 329 s each on 16 vCPUs (AMD EPYC, Intel Xeon).", "optB88-vdW single point on a slab in our DFT code, with a search for lower electronic states, 2 runs (92 to 97 atoms): 42 to 49 s each on 16 vCPUs (AMD EPYC).", "RPBE single point on a slab in our DFT code, with a search for lower electronic states, 2 runs (92 to 97 atoms): 27 to 37 s each on 16 vCPUs (AMD EPYC).", "rev-vdW-DF2 force constants of an adsorbate by finite differences in our DFT code (97 atoms): 958 s on 16 vCPUs (Intel Xeon)."]}